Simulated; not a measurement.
{"property": "capture of carriers at a defect's level", "host": "β-Si₃N₄", "formula": "Si3N4", "space_group": "P6_3/m", "defect": "Os on a site of Si", "symbol": "Os_Si", "level": "(-3/-4)", "series": ["Capture at the levels of Os_Si in β-Si₃N₄", "Capture at the (-3/-4) level of Os_Si in β-Si₃N₄, alone and with a neighbouring defect", "Capture at the (-3/-4) level of defects on a site of Si in β-Si₃N₄", "Capture at the (-3/-4) level of Os on a cation's site, in several hosts"], "method": "Every value is calculated by DFT, and not measured, in our plane-wave PAW DFT code. Each is under its method's name: the screened hybrid HSE06; DD-r²SCAN, which is r²SCAN with a share of 1/ε∞ = 0.248 of unscreened exact exchange; the middle-range hybrid HISS; or plain r²SCAN, whose gap is too narrow. The cell has 168 sites, on r²SCAN's lattice, with one mean-value k-point and smooth cutoffs centred on 480 eV (HSE06 and HISS) and 540 eV (DD-r²SCAN and r²SCAN). Each charge's start came from a search of many sites, shapes and spins in r²SCAN and HSE06. HSE06 relaxed those starts. To find two states that a downhill path joins, one charge's structure is then given the other charge and relaxed. Each method relaxed both states at those spins, and followed each along the line through the minima, with closed shells kept unpolarised. Lower electronic states were searched for at both minima's structures, and not at the other points. The points take a looser SCF tolerance than the default, which moved a test's energy by under 0.2 meV. Where the carrier leaves its orbital on the defect, the difference of the two curves is extended as a straight line. Levels have Kumagai and Oba's correction (Phys. Rev. B 89, 195205), and count from that method's own band edges. The ions beyond the cell are added, as a second vibration that a point charge displaces, to the relaxation energies, Huang–Rhys factors, light, barriers and cross-sections. Cross-sections follow Alkauskas, Yan and Van de Walle (Phys. Rev. B 90, 075202), on each method's anharmonic curves. All take HSE06's electron–phonon coupling with the bands within 26 meV of the edge, uncorrected for the cell's charge, and a point charge's Sommerfeld factor at HSE06's harmonic mean mass. That analysis is by our own code. There is no spin–orbit coupling, dispersion term, vibrational entropy or narrowing of the gap by vibrations.", "lab_check": {"result": "This kind missed most of the marks that were set before it was compared with measurements. Only its levels passed. The figures are HSE06's, mostly for Si, Ge and GaN, and no gate oxide or silicon nitride was checked.", "levels": "Passed in HSE06 and DD-r²SCAN, and missed in the other two. 55 of 57 were found, and missed by 0.13 eV on average (10% of the gap), and by up to 0.67. DD-r²SCAN's missed by 0.13, HISS's by 0.18 and r²SCAN's by 0.28. Differences within a host missed by 0.14 eV, which is 90% of their mean size, though those over 0.2 eV had the right sign in 93% of pairs. The only three in oxides (Ga₂O₃ and ZnO) were all about 0.4 eV too shallow (34 to 71% of their depth). HSE06's gaps of GaN and AlN are 8% too narrow, and the other hybrids' 5 to 16% too wide. Oxides' gaps may be further off.", "relaxation_energies": "Missed. 20 were too large by 0.17 eV on average (53% of the measured mean), as an offset and not a factor, and the other hybrids' were larger still. In GaN about 0.07 eV of that comes from how the measured ones are defined. Changes within a host were good to 28%, and those over 0.1 eV had the right sign in 96% of pairs. Ten phonon energies were 37% too low, largely as they leave out the ions beyond the cell.", "light": "Missed. All 16 energies were too low, by 0.45 eV on average (17%; DD-r²SCAN's missed by 12% and HISS's by 11%) and by up to 1.3 in ZnO, though changes over 0.2 eV within a host all had the right sign. Ten widths in GaN were within 11% on average, but their order was unreliable.", "cross_sections": "Missed badly. 30 of 44 got a value. The 16 that release under three times their relaxation energy were off by a median factor of 10, and by up to 10⁵. The other 14 were off by a median factor of about 6,000, and by up to 10¹⁰ or more, nearly all too low, as were all 7 at attractive centres.", "barriers": "Missed. The cross-sections' own had a value for only 11, which missed by 0.02 eV on average, or as much as their size. Of the 16 classical barriers on the curves, 8 were under 0.1 eV, and the rest were 0.12 to 2.3 eV. So a high barrier or a small cross-section here doesn't show that the real capture is slow."}, "known_error": "A random sample, of 69 levels of 25 defects, was repeated in HSE06 in a cell about twice as large, at one k-point. In gaps over 2 eV the levels moved by 0.3% of the gap on average, the relaxation energies by 1.5% of their mean and the barriers by 5% of theirs. In narrower gaps those were 1.3%, 7% and 27%, the last mostly in a few cases. Cross-sections typically moved under twofold, but at worst by over 10⁵ (in Ge). By the later, fuller set of those repeats, about one in nine distances between the minima, and one in seven Huang–Rhys factors, moved by 10% or more. Searching 26 crossings in all coordinates changed their barriers by about 20% of their mean, and lowered 5 by over 0.1 eV. In a small cell, VASP's HSE06 repeated 172 sums of the two relaxation energies to 0.3% of their mean in the wider gaps, and to 0.5% in the narrower. In one more it ended in another electronic state, and was 55% higher. A barrier that rests on an extended curve is rough. Searching 47 defects again, with three times the random moves, found a state that was over 0.1 eV lower at 5 of their 154 stable charges (3%), all in oxides.", "definitions": "Q is the mass-weighted distance along the straight line from the higher charge's minimum (x = 0) to the lower's (x = 1). A charge's relaxation energy is its energy at the other's structure above its own minimum. Its phonon energy is from the cell's curvature along Q about that minimum, and its Huang–Rhys factor counts the phonons in its relaxation. A barrier on the curves is the least classical energy at which the two states meet, with the carrier at its band's edge. Tunnelling or a crossing off the line can make a real activation energy far lower, and a repulsive centre's field adds to it. Marcus's is (released − λ)²/4λ, for the mean relaxation energy λ, where the two are within twofold. A capture is inverted if it releases more than the final charge's relaxation energy. Light's energies are vertical ones, between the level and that band's edge. They're given where they lie in the gap and both charges keep the carrier on the defect, and don't show that it glows. A width is at half height, for a Gaussian. It takes one vibration along the line for all those in the cell, and so is narrower than they would give wherever soft and stiff ones both take part. A cross-section is for direct capture by many phonons alone, into one final structure, and is the coefficient over √(3kT/m), with the density-of-states mass. It leaves out capture through excited or hydrogen-like states, other vibrations, Auger capture and light, so a real one can be far larger. The carrier is taken to be in its band, though many oxides trap holes by themselves. A host's atom between the sites, with an empty site beside it, has sometimes just swung aside by about 1 Å, with its bonds whole. A small v is a vacancy.", "notes_with_values_in_HSE06_unless_they_name_another_method": ["Some of these results are doubtful; see the notes after them."], "band_gap_eV": {"HSE06": 5.77, "DD-r²SCAN": 6.95, "HISS": 6.62, "r²SCAN": 4.99}, "level_above_valence_band_eV": {"HSE06": 4.8, "DD-r²SCAN": 5.26, "HISS": 5.29, "r²SCAN": 4.14}, "distance_between_the_minima_u½Å": {"HSE06": 1.86, "DD-r²SCAN": 2.15, "HISS": 3.53, "r²SCAN": 1.91}, "longest_move_of_an_atom_Å": {"HSE06": 0.24, "DD-r²SCAN": 0.3, "HISS": 0.5, "r²SCAN": 0.25}, "part_of_each_relaxation_energy_from_ions_beyond_the_cell_eV": 0.21, "states": [{"charge": -3, "net_spin_μB": 1, "structure_in_HSE06": "One N lies between the sites, with 1 Os at 1.73 Å, 3 Si at 2.07 to 2.59 Å and 3 N at 2.46 to 2.64 Å. One Os lies about midway between a 4-fold site of Si and a 3-fold site of N, both empty, with 4 N at 1.73 to 2.33 Å and 2 Si at 2.32 to 2.34 Å. Those two atoms are 1.73 Å apart.", "relaxation_energy_eV": {"HSE06": 0.96, "DD-r²SCAN": 1.02, "HISS": 1.23, "r²SCAN": 0.9}, "phonon_energy_meV": {"HSE06": 44, "DD-r²SCAN": 42, "HISS": 40, "r²SCAN": 42}, "Huang_Rhys_factor": {"HSE06": 19.0, "DD-r²SCAN": 21.0, "HISS": 27.0, "r²SCAN": 18.0}}, {"charge": -4, "net_spin_μB": 2, "structure_in_HSE06": "One N lies between the sites, with 1 Si at 1.81 Å and 1 Os at 1.85 Å. One Os lies about midway between a 4-fold site of Si and a 3-fold site of N, both empty, with 4 N at 1.85 to 2.28 Å and 2 Si at 2.29 Å. Those two atoms are 1.85 Å apart.", "relaxation_energy_eV": {"HSE06": 1.03, "DD-r²SCAN": 1.13, "HISS": 1.16, "r²SCAN": 0.99}, "phonon_energy_meV": {"HSE06": 48, "DD-r²SCAN": 45, "HISS": 33, "r²SCAN": 46}, "Huang_Rhys_factor": {"HSE06": 19.0, "DD-r²SCAN": 22.0, "HISS": 30.0, "r²SCAN": 18.0}}], "electron_capture": {"reaction": "Os_Si(-3) + e⁻ → Os_Si(-4)", "centre": "repulsive", "energy_released_eV": {"HSE06": 0.97, "DD-r²SCAN": 1.69, "HISS": 1.34, "r²SCAN": 0.85}, "barrier_on_the_curves_eV": {"HSE06": 0.0, "DD-r²SCAN": 0.08, "HISS": 0.01, "r²SCAN": 0.01}, "Marcus's_barrier_eV": {"HSE06": 0.0, "DD-r²SCAN": 0.09, "HISS": 0.0, "r²SCAN": 0.0}, "emitted_light_eV": {"DD-r²SCAN": 0.57, "HISS": 0.18}, "absorbed_light_that_frees_the_carrier_eV": {"HSE06": 1.92, "DD-r²SCAN": 2.71, "HISS": 2.57, "r²SCAN": 1.75}, "doubts_on_the_cross_section": "A point charge overstates the repulsion of so heavy or weakly screened a carrier.", "direct_multiphonon_cross_section_at_300_K_cm²": {"HSE06": 1e-22, "DD-r²SCAN": 2.5e-23, "r²SCAN": 9.7e-23}, "its_range_among_the_hybrids_in_decades": 0.6, "in_HSE06": {"coupling_eV_per_u½Å": 0.012, "coupling_taken_at": "Os_Si(-4)", "Sommerfeld_factor_at_300_K": 1.1e-07, "coefficient_at_300_K_cm³_per_s": 1.4e-15, "cross_section_cm²": {"150 K": "under 1e-24", "450 K": 8.6e-22}, "its_activation_energy_near_300_K_eV": 0.15}}, "hole_capture": {"reaction": "Os_Si(-4) + h⁺ → Os_Si(-3)", "centre": "attractive", "energy_released_eV": {"HSE06": 4.8, "DD-r²SCAN": 5.26, "HISS": 5.29, "r²SCAN": 4.14}, "barrier_on_the_curves_eV": {"HSE06": "over 2.5", "DD-r²SCAN": "over 2.5", "HISS": "over 2.5", "r²SCAN": "over 2.5"}, "Marcus's_barrier_eV": {"HSE06": "over 2.5", "DD-r²SCAN": "over 2.5", "HISS": "over 2.5", "r²SCAN": "over 2.5"}, "emitted_light_eV": {"HSE06": 3.85, "DD-r²SCAN": 4.24, "HISS": 4.06, "r²SCAN": 3.24}, "its_width_at_0_K_eV": {"HSE06": 0.55, "DD-r²SCAN": 0.53, "HISS": 0.48, "r²SCAN": 0.53}, "absorbed_light_that_frees_the_carrier_eV": {"DD-r²SCAN": 6.39, "HISS": 6.45}, "doubts_on_the_cross_section": "In HSE06 the capture releases over three times its relaxation energy, where one vibration gives far too little, and other routes usually take over. An attractive centre often captures much faster through its hydrogen-like states.", "direct_multiphonon_cross_section_at_300_K_cm²": {"HSE06": "under 1e-24", "DD-r²SCAN": "under 1e-24", "r²SCAN": "under 1e-24"}, "in_HSE06": {"coupling_eV_per_u½Å": 0.021, "coupling_taken_at": "Os_Si(-3)", "Sommerfeld_factor_at_300_K": 82.0}}, "agreement_between_methods": {"the_level_lies": {"in the gap's upper half": "HSE06, DD-r²SCAN, HISS and r²SCAN"}, "the_lower_barrier_on_the_curves_is": {"the electron's": "HSE06, DD-r²SCAN, HISS and r²SCAN"}, "the_electron's_capture_is": {"not inverted": "HSE06 and r²SCAN", "inverted": "DD-r²SCAN and HISS"}, "the_hole's_capture_is": {"inverted": "HSE06, DD-r²SCAN, HISS and r²SCAN"}, "range_of_λ_among_the_hybrids_as_percent_of_its_mean": 18}, "atoms_in_HSE06": {"orbital_that_takes_the_carrier": "By Löwdin's projections at x = 0.5 and one k-point, which can make like atoms differ, it has 43% on Os1 (mostly d) and 43% on N1 (mostly p), and 1% on the half of the atoms that is furthest from the defect.", "bonds_and_near_distances_that_change_most_Å_from_-3_to_-4": ["Si1–N1 2.072 → 1.812", "Si1–N5 1.892 → 2.133", "N1–Os1 1.727 → 1.848", "Si2–Os1 2.341 → 2.286", "N2–Os1 2.197 → 2.250", "N4–Os1 2.325 → 2.285"], "columns": "atom | place at x = 0, in Å from the defect's middle | move to x = 1, in Å | moments at x = 0 and 1, in μB | Bader charges likewise", "nearest_atoms": ["N1 | -0.07 0.86 -0.05 | 0.01 0.06 0.09 | 0.36 0.76 | -1.00 -1.32", "Os1 | 0.07 -0.86 0.05 | -0.04 -0.07 -0.01 | 0.47 0.92 | 0.38 -0.01", "Si1 | -1.71 2.12 0.03 | 0.20 -0.13 0.01 | 0.04 0.07 | 3.16 3.15", "N2 | 1.60 -1.02 1.63 | 0.02 0.01 0.00 | 0.00 0.01 | -2.21 -2.24", "N3 | 1.61 -1.01 -1.55 | 0.01 0.00 0.00 | 0.01 0.01 | -2.22 -2.24", "N4 | 0.42 -3.16 0.04 | 0.00 -0.02 0.00 | 0.01 0.03 | -2.24 -2.24", "Si2 | -1.63 -0.44 -1.50 | 0.03 -0.01 0.01 | 0.01 0.01 | 2.51 2.55", "N5 | -3.21 3.28 0.03 | 0.00 0.01 0.00 | 0.00 0.00 | -2.36 -2.32"]}, "curves_in_HSE06": {"columns": "x | Q in u½Å | the cell's energy in eV above its own minimum, of Os_Si(-3) | of Os_Si(-4). Brackets mark a point that the curve leaves out, as one charge's electrons are changing their state there or before it, and a dash one that wasn't obtained.", "points": ["-1.51 | -2.81 | 2.652 | –", "-1.17 | -2.18 | 1.443 | (3.887)", "-0.82 | -1.52 | 0.636 | 2.718", "-0.43 | -0.79 | 0.158 | 1.663", "0.00 | 0.00 | 0.000 | 0.828", "0.25 | 0.46 | 0.049 | 0.475", "0.50 | 0.93 | 0.191 | 0.217", "0.75 | 1.39 | 0.423 | 0.056", "1.00 | 1.86 | 0.749 | 0.000", "1.40 | 2.60 | 1.476 | 0.162", "1.75 | 3.26 | 2.373 | 0.635", "2.08 | 3.88 | 3.507 | 1.443", "2.40 | 4.46 | 4.985 | 2.653"]}, "host_crystal": {"primitive_cell_Å": ["0.0000 0.0000 -2.9061", "3.8027 -6.5865 0.0000", "-7.6055 0.0000 0.0000"], "supercell_matrix": [[0, 2, 1], [0, 1, -1], [-4, -1, 0]], "nearest_image_Å": 13.2, "means_over_directions_in_r²SCAN": {"optical_permittivity": 4.02, "static_permittivity": 7.75, "mean_longitudinal_optical_phonon_meV": 130}, "masses_of_one_band_and_valley_in_HSE06": {"electron": {"density_of_states": 0.71, "harmonic_mean": 0.47}, "hole": {"density_of_states": 1.0, "harmonic_mean": 0.96}}}, "notes_on_the_results": {"notes_with_values_in_HSE06_unless_they_name_another_method": ["Os_Si(-4) is never the lowest charge (a negative U), by at least 0.18 eV: -3 and -5 are equal at 4.62 eV from the valence band's edge.", "In the search for starts Os_Si(-4) had another spin within 0.1 eV, so its spin is undecided.", "In HSE06, DD-r²SCAN, HISS and r²SCAN the charge correction of Os_Si(-4) is large or fits poorly, so the level is less sure.", "In HISS an atom ended over 0.25 Å from its start, so the values are for another structure than HSE06's."]}, "run_times": ["HSE06 relaxation and search for lower electronic states in our DFT code, 3 runs (168 atoms): 33 to 41 s each on one H200.", "HSE06 in our DFT code: both charges' relaxations, the points of both curves, and the searches for lower electronic states (168 atoms): 240 s on one H200.", "HSE06 relaxation of the perfect supercell, and band edges in the primitive cell, in our DFT code (168 atoms): 27 s on one H200.", "HSE06 electron–phonon couplings with the band edges in our DFT code (168 atoms): 121 s on one H200.", "DD-r²SCAN in our DFT code: both charges' relaxations, the points of both curves, and the searches for lower electronic states (168 atoms): 326 s on one H200.", "DD-r²SCAN relaxation of the perfect supercell, and band edges in the primitive cell, in our DFT code (168 atoms): 16 s on one H200.", "HISS in our DFT code: both charges' relaxations, the points of both curves, and the searches for lower electronic states (168 atoms): 307 s on one H200.", "HISS relaxation of the perfect supercell, and band edges in the primitive cell, in our DFT code (168 atoms): 37 s on one H200.", "r²SCAN in our DFT code: both charges' relaxations, the points of both curves, and the searches for lower electronic states (168 atoms): 1,383 s on 32 vCPUs (Intel Xeon).", "r²SCAN relaxation of the perfect supercell, and band edges in the primitive cell, in our DFT code (168 atoms): 9 s on 32 vCPUs (AMD EPYC)."]}